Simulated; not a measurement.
{"formula": "RbAuTe", "space_group": "Pmma", "property": "refractive index and optical absorption", "method": {"name": "r²SCAN+rVV10 by independent particles, moved to HSE06's gap, without excitons, local fields, phonons or spin–orbit coupling", "program": "dft", "known_error": "In our tests on 54 crystals with direct gaps over 1.2 eV, it missed the refractive index measured below the gap by 3% on average, while Abbe numbers were about a quarter too high, and absorption near the edge was often only half the measured."}, "notes": ["If p, d or f levels of Au and Te form a band edge, spin–orbit coupling mixes them, which can brighten a weak or forbidden transition, though not one that parity forbids, and can shrink the spread between polarisations.", "The onsets share the error of HSE06's gap. In our tests on 150 semiconductors to which it gave 1 to 4 eV, HSE06 missed the measured gap by 0.3 eV on average, and was up to about 1 eV too narrow in ionic ones.", "The remaining notes are on the crystal's structure and ground state.", "Without spin–orbit coupling, a narrow gap in r²SCAN+rVV10 of a compound of Sb, Te, Hg or Tl can be too wide as well as too narrow.", "With spin–orbit coupling a gap in r²SCAN+rVV10 is usually too narrow, so it needn't be nearer the real one than the gap without."], "caution": "Some of these results are doubtful; see the notes after them.", "values": {"refractive_index_at_long_wavelengths": 2.55, "electronic_permittivity": 6.63, "refractive_index_at_589_nm": 3.21, "refractive_index_at_589_nm_by_polarisation": {"along a": 4.38, "along b": 2.11, "along c": 3.13}, "birefringence_at_long_wavelengths": 0.864, "birefringence_at_589_nm": 2.263, "abbe_number": null, "onset_of_direct_absorption_at_1_per_μm_eV": 1.98, "onset_above_band_gap_eV": 0.45, "onset_of_direct_absorption_at_10_per_μm_eV": 2.23, "direct_absorption_at_589_nm_per_μm": 6.7, "efficiency_of_an_ideal_solar_cell_0.5_μm_thick_by_direct_absorption_percent": 17.3}, "structure": {"cell": {"a": 5.821, "b": 5.03, "c": 7.258}, "sites": [["Rb", "2e", 0.25, 0, 0.2913], ["Au", "2b", 0, 0.5, 0], ["Te", "2f", 0.25, 0.5, 0.6991]], "relaxed_in": "r²SCAN+rVV10", "starting_structure": "a measured one from the Crystallography Open Database"}, "ground_state": {"method": "r²SCAN+rVV10", "program": "dft", "energy_above_hull_meV_per_atom": 0, "magnetic_order": "none"}, "notes_on_the_results": {"notes": ["Every transition is moved up by 0.36 eV, which makes the least direct gap 1.52 eV, as in HSE06. That is also its band gap.", "The transition across r²SCAN+rVV10's least direct gap, at Γ, is forbidden or nearly so: its Kane energy 2|p|²/m is under 0.01 eV. The first transition at that point whose mean Kane energy is 1 eV or more lies 0.60 eV higher.", "Direct absorption that is under 1 per μm, but can still matter in a thick piece, begins at the least direct gap of 1.52 eV.", "Some polarisation reaches 1 per μm at 1.96 eV, and at 3.14 eV all of them do, a spread of 1.18 eV. By axis, it is first reached at 1.96 eV along a, 3.14 eV along b and 2.83 eV along c.", "Up to 9 eV, the mean ε₂, smoothed, has peaks of 4.5 at 2.5 eV, 9.8 at 3.3 eV and 8.2 at 4.1 eV.", "Light of 589 nm lies above the direct gap, so the index there is the real part of a complex one, which we haven't tested and which can change fast with the wavelength. The mean index rises by 0.0402 from 656 to 486 nm, for an Abbe number of 54.9, which doesn't count, since the crystal absorbs at or near those wavelengths.", "The mean indices, the absorption, its onsets and the efficiency are from n and k averaged over the three principal polarisations, whose permittivities are the eigenvalues of the complex tensor. The electronic permittivity is the mean of those eigenvalues in the static limit, and so needn't be the mean index squared. At 589 nm the three polarisations have indices of 2.11, 3.13 and 4.38, and coefficients 4πk/λ of 0.09, 0.09 and 20 per μm. Where the polarisations differ much, a real film or powder can be far from their mean, depending on its grains' size and orientation.", "Sunlight (AM1.5G) offers 28.2 mA/cm² above the band gap of 1.52 eV, of which a film 500 nm thick on a mirror, with no reflection at its front, absorbs 15.5. With only the radiative loss of a perfect absorber with that gap, a film's efficiency would be 17.3%.", "Spin–orbit coupling, which is left out, narrows the least direct gap by 0.12 eV, and may move the onsets by as much."]}, "run_times": {"this_property": ["HSE06 single point with band energies (6 atoms, 90 k-points, bands at 1 k-point): 23 s on 16 vCPUs (AMD EPYC).", "r²SCAN+rVV10 single point with independent-particle optics, 2 runs (6 atoms, 72 k-points): 19 s (1 k-point for the optics, 11 empty bands) and 1.8 min (37 empty bands) on 4 vCPUs (AMD EPYC).", "Together these used 14 vCPU-minutes."]}}